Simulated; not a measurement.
{"formula": "SrAu2InAl", "space_group": "P4/nmm", "property": "relaxed structure and formation energy", "method": {"name": "r²SCAN", "program": "our DFT code", "known_error": "On alloys and other crystals with few anions or none in our tests, it missed measured formation enthalpies by 0.05 eV per atom and volumes by 1.5% on average. Its competing phases and elements may have used any of our builds. Put on one zero, their energies agreed within 0.13 meV per atom in nine of ten, but about one magnetic run in fifty ended in another state."}, "notes": ["A learned potential took the relaxation's first steps, and DFT finished it. No distortion of lower symmetry was looked for, except any that an order of spins or orbitals brings, so the crystal may be unstable against one.", "The values with spin–orbit coupling rest on a further run, with no atom moved. All the others leave it out. In our tests on six compounds, our DFT code and VASP differed by 0.01 eV per atom on average in the coupling's effect on the formation energy.", "The hull is built from a list of measured and predicted phases of these elements, in the same method. Most of those were relaxed by a learned potential and then loosely by DFT, which in a few left the potential's cell as it was.", "In our tests the cohesive energies of 22 transition metals missed by 0.4 eV per atom on average, and a compound carries its elements' errors in proportion.", "The states at the Fermi level are averaged over about 0.1 eV.", "A label such as Au1 counts that element's sites, in the structure's order.", "The formation energy is relative to fcc Sr (ferromagnetic in r²SCAN, unlike the real metal; the moments lower that metal by about 8 meV per Sr atom), fcc Au, tetragonal In and fcc Al.", "Our list of phases has no other structure of this formula, so none was compared."], "structure": {"origin_choice": 2, "cell": {"a": 4.581, "c": 10.913}, "sites": [["Sr", "2c", 0.25, 0.25, 0.2398], ["Au", "2a", 0.75, 0.25, 0], ["Au", "2c", 0.25, 0.25, 0.6575], ["In", "2b", 0.75, 0.25, 0.5], ["Al", "2c", 0.25, 0.25, 0.8881]], "relaxed_in": "r²SCAN", "before_relaxation": {"source": "a calculated one from the Open Quantum Materials Database", "space_group": "P4/nmm", "origin_choice": 2, "cell": {"a": 4.626, "c": 10.956}, "sites": [["Sr", "2c", 0.25, 0.25, 0.2398], ["Au", "2a", 0.75, 0.25, 0], ["Au", "2c", 0.25, 0.25, 0.6603], ["In", "2b", 0.75, 0.25, 0.5], ["Al", "2c", 0.25, 0.25, 0.8896]]}}, "values": {"formation_energy_eV_per_atom": -0.685, "energy_above_hull_meV_per_atom": 0, "cohesive_energy_eV_per_atom": 3.61, "band_gap_eV": 0.0, "states_at_fermi_level_per_eV_per_atom": 0.43, "unenhanced_sommerfeld_coefficient_mJ_per_K2_per_mol_of_atoms": 1.02, "density_g_per_cm3": 9.04, "volume_Å3_per_atom": 22.9, "magnetic_order": "none", "formation_energy_with_spin_orbit_eV_per_atom": -0.704, "band_gap_with_spin_orbit_eV": 0.0, "states_at_fermi_level_with_spin_orbit_per_eV_per_atom": 0.42, "dimensions_of_bonding": 3, "is_polar": false, "nearest_neighbours_Å": {"Au–Al": 2.52, "Au–In": 2.86, "Sr–Au": 3.43}, "neighbours": {"Sr": "8 Au (4 at 3.43 and 4 at 3.48 Å), 4 Al at 3.53 Å and 4 In at 3.65 Å", "Au1": "4 Al at 2.60 Å, 4 Au at 3.24 Å and 4 Sr at 3.48 Å", "Au2": "1 Al at 2.52 Å, 4 In at 2.86 Å and 4 Sr at 3.43 Å", "In": "4 Au at 2.86 Å, 4 In at 3.24 Å and 4 Sr at 3.65 Å [distorted cuboctahedron]", "Al": "5 Au (1 at 2.52 and 4 at 2.60 Å) and 4 Sr at 3.53 Å"}, "lowest_mixture_of_other_formulas": [{"formula": "SrAu3Al2", "space_group": "Pnma", "share_of_atoms": 0.6, "formation_energy_eV_per_atom": -0.698, "structure_is_from": "the Materials Project"}, {"formula": "Sr2Au3In4", "space_group": "P-62m", "share_of_atoms": 0.3, "formation_energy_eV_per_atom": -0.649, "structure_is_from": "the Materials Project"}, {"formula": "SrIn2", "space_group": "P6_3/mmc", "share_of_atoms": 0.1, "formation_energy_eV_per_atom": -0.621, "structure_is_from": "the Materials Project"}], "energy_above_that_mixture_meV_per_atom": -9}, "notes_on_the_results": {"notes": ["The relaxed crystal is itself among the listed phases, one from OQMD.", "No lower state came from starting with parallel spins."]}, "run_times": {"relaxation_and_ground_state": ["The learned potential PET-MAD, first guess at the structure, which DFT may not use (10 atoms): 12 s on 4 vCPUs (AMD EPYC).", "Our DFT code, r²SCAN single point, 5 runs (10 atoms): from 10 s (144 k-points, light settings) to 18 s (384 k-points) on 4 vCPUs (AMD EPYC), summing to 76 s.", "Our DFT code, r²SCAN relaxation, 2 runs (10 atoms): 11 s (192 k-points, 7 steps) and 12 s (384 k-points, 5 steps) on 16 vCPUs (AMD EPYC).", "Our DFT code, r²SCAN single point with band energies (10 atoms, 196 k-points, bands at 121 k-points): 9 s on 16 vCPUs (AMD EPYC).", "Our DFT code, r²SCAN single point with density of states (10 atoms, 147 k-points, 1,176-point k-mesh for the density of states): 10 s on 16 vCPUs (AMD EPYC).", "Our DFT code, r²SCAN+SOC single point with density of states (10 atoms, 147 k-points, 1,176-point k-mesh for the density of states): 36 s on 16 vCPUs (AMD EPYC).", "Together these used 27 vCPU-minutes."]}}